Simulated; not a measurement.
{"formula": "Ac2UNpO8", "space_group": "P-1", "property": "refractive index and optical absorption", "method": {"name": "r²SCAN by independent particles, moved to HSE06's gap, without excitons, local fields, phonons or spin–orbit coupling", "program": "dft", "known_error": "We have no test on magnets, and in our tests on 54 other crystals with direct gaps over 1.2 eV, it missed the refractive index measured below the gap by 3% on average."}, "notes": ["Spin–orbit coupling, which is left out, splits a partly filled f shell, and may change the gap and this spectrum markedly.", "The onsets share the error of HSE06's gap. We have no test on such magnets, and in our tests on four magnetic dioxides of actinides HSE06 missed the measured gap by 0.3 eV on average.", "Coordinates of k are in the reciprocal axes of the conventional cell.", "The remaining notes are on the crystal's structure and ground state.", "A partly filled 5f shell has several states in r²SCAN, and a calculation can end in one that is up to 0.1 eV per atom above the lowest, with another gap and another ranking of the magnetic orders.", "The ground state's moments on uranium and neptunium are the spins alone, without the orbital moments that spin–orbit coupling brings. The real moments on uranium and neptunium, and their order, may be quite different, or they may vanish.", "r²SCAN puts the filled 5f levels of uranium and neptunium too high and the empty ones too low, so the real gap may be much wider than r²SCAN's, as it was by 1.5 to 2 eV in our tests of three dioxides.", "With spin–orbit coupling a gap in r²SCAN is usually too narrow, so it needn't be nearer the real one than the gap without.", "r²SCAN can choose the wrong magnetic order, or give one to a crystal that really has none."], "caution": "The crystal's structure or ground state is in some doubt; see the notes after the results.", "values": {"refractive_index_at_long_wavelengths": 2.12, "electronic_permittivity": 4.47, "refractive_index_at_589_nm": 2.19, "refractive_index_at_589_nm_by_polarisation": {"at 37° from b": 2.01, "at 39° from a": 2.24, "at 46° from c": 2.31}, "birefringence_at_long_wavelengths": 0.279, "birefringence_at_589_nm": 0.308, "abbe_number": null, "onset_of_direct_absorption_at_1_per_μm_eV": 2.72, "onset_above_band_gap_eV": 0.17, "onset_of_direct_absorption_at_10_per_μm_eV": 2.75, "direct_absorption_at_589_nm_per_μm": 0, "efficiency_of_an_ideal_solar_cell_0.5_μm_thick_by_direct_absorption_percent": 7.1}, "structure": {"cell": {"a": 3.995, "b": 5.75, "c": 7.984, "alpha": 85.36, "beta": 89.42, "gamma": 85.31}, "sites": [["Ac", "2i", 0.5004, 0.4995, 0.2498], ["U", "1a", 0, 0, 0], ["Np", "1b", 0, 0, 0.5], ["O", "2i", 0.0387, 0.2184, 0.2764], ["O", "2i", 0.0361, 0.2231, 0.7784], ["O", "2i", 0.4421, 0.7809, 0.4813], ["O", "2i", 0.4464, 0.778, 0.9816]], "relaxed_in": "r²SCAN", "starting_structure": "a calculated one from the Alexandria database"}, "ground_state": {"method": "r²SCAN", "program": "dft", "energy_above_hull_meV_per_atom": 65, "magnetic_order": "ferromagnetic", "kind_of_order_is_decided_in_this_method": false}, "notes_on_the_results": {"notes": ["Every transition is moved up by 2.04 eV, which makes the least direct gap 2.72 eV, as in HSE06. The band gap in HSE06 is 2.56 eV, and without phonons nothing is absorbed between the two.", "The transition across r²SCAN's least direct gap, at the zone-boundary point k = (0, 0.5, 0.5), is weak: its Kane energy 2|p|²/m is 0.02 eV, as a mean over polarisations. No transition at that point up to 3.0 eV higher has a mean Kane energy of 1 eV. But absorption is strong just above that gap, so the transition across the least direct gap doesn't describe the edge.", "Some polarisation reaches 1 per μm at 2.72 eV, and at 3.04 eV all of them do, a spread of 0.32 eV. The first polarisation lies nearly perpendicular to the ab plane and the last at 46° from c, 49° apart. In between, the strongest absorption falls back to 1.2 per μm, at 2.92 eV.", "Up to 10 eV, the mean ε₂, smoothed by 0.1 eV, has peaks of 0.81 at 3.8 eV and 3.9 at 9.1 eV.", "The mean index rises by 0.1054 from 656 to 486 nm, for an Abbe number of 11.3, which doesn't count, since the crystal absorbs at or near those wavelengths.", "Sunlight (AM1.5G) offers 5.5 mA/cm² above the band gap of 2.56 eV, of which a film 500 nm thick on a mirror, with no reflection at its front, absorbs 3.5 by direct transitions. With only the radiative loss of a perfect absorber with that gap, a film's efficiency would be 7.1%. That is as uncertain as the absorption near the edge.", "The shift exceeds the gap that it corrects, so the strength of the absorption near the edge is uncertain. Where that absorption is strong, the index is uncertain too, even at long wavelengths. In a magnet one shift for all transitions is crude, and those within an ion's own shell, which colour many such crystals, are missing. With uranium and Np, spin–orbit coupling could lower the edge by anything from almost nothing to about 1.2 eV, and no value from this spectrum is corrected for that. If p, d or f levels of uranium and Np form a band edge, spin–orbit coupling mixes them, which can brighten a weak or forbidden transition, though not one that parity forbids, and can shrink the spread between polarisations. r²SCAN misplaces the f levels of uranium and Np, so the transitions from or to them are unreliable.", "The remaining notes are on the crystal's structure and ground state.", "The magnetic order is undecided, since the lowest states are too close to rank with confidence."]}, "run_times": {"this_property": ["HSE06 single point with band energies, 2 runs (12 atoms, 36 k-points, bands at 6 k-points, spin-polarised): 8.5 to 9.1 min each on 16 vCPUs (Intel Xeon).", "PBEsol+U single point, 2 runs (12 atoms, 18 k-points, spin-polarised): 43 to 75 s each on 4 vCPUs (Intel Xeon).", "PBEsol+U search for the lowest filling of the orbitals (12 atoms, 18 k-points, spin-polarised, light settings): 2.4 min on 4 vCPUs (Intel Xeon).", "r²SCAN single point with independent-particle optics, 2 runs (12 atoms, 240 k-points, spin-polarised): 2.5 min (1 k-point for the optics, 65 empty bands) and 20 min (87 empty bands, k·p interpolation between the k-points) on 16 vCPUs (Intel Xeon).", "Together these used 11 vCPU-hours."]}}